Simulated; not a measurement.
{"formula": "Cs3PbMn2Br9", "space_group": "P-3m1", "property": "relaxed structure and formation energy", "method": {"name": "r²SCAN+U+rVV10 (U = 1.7 eV on Mn)", "program": "dft", "known_error": "On oxides and halides with a U in our tests, it missed measured formation enthalpies by 0.03 eV per atom and volumes by 2% on average. Its competing phases and elements may have used any of our builds. Put on one zero, their energies agreed within 0.13 meV per atom in nine of ten, but about one magnetic run in fifty ended in another state."}, "notes": ["A learned potential took the relaxation's first steps, and DFT finished it. No distortion of lower symmetry was looked for, except any that an order of spins or orbitals brings, so the crystal may be unstable against one.", "The values with spin–orbit coupling rest on a further run, with no atom moved and the spins started along c. All the others leave it out. In our tests on four compounds of Pb, formation energies lay 0.12 eV per atom below measured enthalpies on average without the coupling, and 0.03 below with it.", "The hull is built from a list of measured and predicted phases of these elements, in the same method. Most of those were relaxed by a learned potential and then loosely by DFT, which in a few left the potential's cell as it was.", "The energies of the metals with a U, and of O₂, F₂ and Cl₂, each have a shift that is fitted to measured formation enthalpies.", "A label such as Cs1 counts that element's sites, in the structure's order.", "The formation energy is relative to bcc Cs, fcc Pb, Mn's fitted energy and solid Br₂.", "Our list of phases has no other structure of this formula, so none was compared.", "In our tests on five chlorides and bromides, the gap in r²SCAN with a U was up to 1.5 eV too narrow.", "With spin–orbit coupling a gap in r²SCAN+U+rVV10 is usually too narrow, so it needn't be nearer the real one than the gap without.", "r²SCAN+U+rVV10 can choose the wrong magnetic order, or give one to a crystal that really has none."], "caution": "Some of these results are doubtful; see the notes after them.", "structure": {"cell": {"a": 7.81, "c": 9.621}, "sites": [["Cs", "1a", 0, 0, 0], ["Cs", "2d", "1/3", "2/3", 0.3308], ["Pb", "1b", 0, 0, 0.5], ["Mn", "2d", "1/3", "2/3", 0.8461], ["Br", "3e", 0.5, 0, 0], ["Br", "6i", 0.1751, 0.8249, 0.6813]], "relaxed_in": "r²SCAN+U+rVV10 (U = 1.7 eV on Mn)", "before_relaxation": {"source": "a calculated one from the Alexandria database", "space_group": "P-3m1", "cell": {"a": 7.921, "c": 9.759}, "sites": [["Cs", "1a", 0, 0, 0], ["Cs", "2d", "1/3", "2/3", 0.3271], ["Pb", "1b", 0, 0, 0.5], ["Mn", "2d", "1/3", "2/3", 0.8454], ["Br", "3e", 0.5, 0, 0], ["Br", "6i", 0.176, 0.824, 0.6827]]}}, "values": {"formation_energy_eV_per_atom": -1.566, "energy_above_hull_meV_per_atom": 26, "band_gap_eV": 3.15, "gap_is_direct": false, "least_direct_gap_eV": 3.45, "density_g_per_cm3": 4.69, "volume_Å3_per_atom": 33.89, "magnetic_order": "antiferromagnetic", "kind_of_order_is_decided_in_this_method": true, "net_moment_μB_per_formula_unit": 0.0, "formation_energy_with_spin_orbit_eV_per_atom": -1.545, "band_gap_with_spin_orbit_eV": 2.69, "dimensions_of_bonding": 3, "is_polar": false, "nearest_neighbours_Å": {"Mn–Br": 2.66, "Pb–Br": 2.94, "Cs–Br": 3.87}, "neighbours": {"Cs1": "12 Br (6 at 3.87 and 6 at 3.91 Å) [CsBr₁₂ cuboctahedron]", "Cs2": "12 Br (3 at 3.90, 6 at 3.91 and 3 at 3.99 Å) [CsBr₁₂ cuboctahedron]", "Pb": "6 Br at 2.94 Å [PbBr₆ octahedron]", "Mn": "6 Br (3 at 2.66 and 3 at 2.70 Å) [MnBr₆ octahedron]", "Br1": "2 Mn at 2.70 Å (180° apart) and 4 Cs (2 at 3.90 and 2 at 3.91 Å)", "Br2": "1 Mn at 2.66 Å, 1 Pb at 2.94 Å (Mn–Br–Pb 180°) and 4 Cs (1 at 3.87, 2 at 3.91 and 1 at 3.99 Å)"}, "lowest_mixture_of_other_formulas": [{"formula": "CsMnBr3", "space_group": "P6_3/mmc", "share_of_atoms": 0.667, "formation_energy_eV_per_atom": -1.643, "structure_is_from": "the Materials Project"}, {"formula": "CsPbBr3", "space_group": "Pnma", "share_of_atoms": 0.333, "formation_energy_eV_per_atom": -1.491, "structure_is_from": "the Materials Project"}], "energy_above_that_mixture_meV_per_atom": 26}, "notes_on_the_results": {"notes": ["Through its 6 Br, Pb shares corners with 6 Mn. Through its 6 Br, Mn shares corners with 3 Pb and 3 Mn (Mn–Br–Mn 180°). That count leaves out Cs.", "In rougher runs, whose k-points may differ, another magnetic order lies only 1.3 meV per Mn above the one that is given, and has a gap in r²SCAN+U+rVV10 that is about 0.3 eV narrower.", "Occupations of the d shells' natural orbitals, out of 1 for each spin, with U = 1.7 eV on Mn: Mn, majority 1.00 × 3, 0.99 × 2 and minority 0.10 × 2, 0.03 × 3.", "The band gap is indirect, from K to A. The least direct gap lies at H."]}, "run_times": {"relaxation_and_ground_state": ["The learned potential PET-OMat, first guess at the structure, which DFT may not use (15 atoms): 8 s on 4 vCPUs (Intel Xeon).", "r²SCAN+U+rVV10 single point, 4 runs (15 atoms, spin-polarised): from 13 s (18 k-points, light settings) to 22 s (36 k-points, light settings) on 4 vCPUs (Intel Xeon), summing to 73 s.", "r²SCAN+U+rVV10 single point, 9 runs (spin-polarised): from 5 s (30 atoms, 9 k-points, light settings) to 24 s (30 atoms, 24 k-points, light settings) on 16 vCPUs, summing to 86 s.", "r²SCAN+U+rVV10 relaxation (15 atoms, 18 k-points, spin-polarised, 5 steps): 13 s on 16 vCPUs (Intel Xeon).", "r²SCAN+U+rVV10 single point with band energies, 3 runs (15 atoms, spin-polarised): from 12 s (18 k-points, bands at 10 k-points) to 24 s (100 k-points, bands at 45 k-points) on 16 vCPUs (AMD EPYC), summing to 55 s.", "r²SCAN+U+rVV10+SOC single point with band energies, 2 runs (15 atoms, 18 k-points): 15 s (bands at 10 k-points) and 24 s (with a search for the band edges over many further k-points) on 16 vCPUs.", "Together these used 57 vCPU-minutes."]}}